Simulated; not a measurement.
{"formula": "CaSb2S4", "space_group": "C2", "property": "Mössbauer parameters", "of": {"nucleus": "121Sb"}, "method": {"name": "r²SCAN+rVV10", "program": "dft", "known_error": "In our tests its isomer shifts missed 16 measured ones by 0.5 mm/s on average, and its quadrupole couplings missed 83 measured ones of various elements, three of them Sb's, by 10% in the median."}, "notes": ["The parameters are for atoms at rest. Velocities are for the γ ray of 37.13 keV. The coupling is eQVzz, for the ground level's tabulated quadrupole moment Q of −543 mb (Stone, IAEA, INDC(NDS)-0833, 2021). A site's number counts its element's sites in the structure's order.", "The isomer shift is against InSb, from the density at the nucleus by a straight line that is fitted to the measured shifts of 16 sites. In our tests that line put InSb itself at +0.47 mm/s, and not at zero. How well it ranks similar crystals hasn't been tested.", "Spin–orbit coupling is left out, which can move the gradients at and beside Sb. In our tests it moved some heavy elements' by next to nothing, and Bi's in Bi₂Se₃ by over half.", "The remaining notes are on the crystal's structure and ground state.", "The gap in r²SCAN+rVV10 is typically 20 to 30% too narrow, by our tests."], "structure": {"cell": {"a": 12.26, "b": 9.383, "c": 8.591, "beta": 134.21}, "sites": [["Ca", "2a", 0, 0, 0], ["Ca", "2b", 0, 0.1527, 0.5], ["Sb", "4c", 0.0034, 0.4958, 0.7312], ["Sb", "4c", 0.2135, 0.8089, 0.6983], ["S", "4c", 0.0356, 0.8762, 0.7305], ["S", "4c", 0.0602, 0.2479, 0.8652], ["S", "4c", 0.1932, 0.4167, 0.6494], ["S", "4c", 0.193, 0.5497, 0.2411]], "relaxed_in": "r²SCAN+rVV10", "starting_structure": "a calculated one from the Alexandria database"}, "values": {"sites": {"Sb1": {"isomer_shift_mm_per_s": -5.51, "quadrupole_coupling_mm_per_s": 9.82, "Vzz_1e21_V_per_m2": -22.4, "asymmetry": 0.42, "Vzz_axis": "at 41° to its shortest bond (to S)"}, "Sb2": {"isomer_shift_mm_per_s": -5.04, "quadrupole_coupling_mm_per_s": 11.39, "Vzz_1e21_V_per_m2": -26.0, "asymmetry": 0.52, "Vzz_axis": "at 37° to its shortest bond (to S)"}}, "mean_isomer_shift_mm_per_s": -5.28}, "ground_state": {"method": "r²SCAN+rVV10", "program": "dft", "energy_above_hull_meV_per_atom": 69, "magnetic_order": "none"}, "notes_on_the_results": {"notes": ["By Löwdin's projections, Sb1's valence shell holds 1.84 s and 2.38 p electrons, of which the p orbital along the axis of Vzz holds 0.93 electrons, and the two across it 0.73 each on average; Sb2's valence shell holds 1.81 s and 2.42 p electrons, of which the p orbital along the axis of Vzz holds 0.95 electrons, and the two across it 0.73 each on average. These counts move charge from anions to cations, so they compare only between sites with like neighbours, and to about 0.03 electron. In our tests such counts followed large changes of a gradient, but not always those of about 10%. In a few test crystals an s electron was worth about −19 mm/s of shift, and a p electron +1.", "The remaining notes are on the crystal's structure and ground state.", "The crystal's relaxation began in space group P1 with 14 atoms in the primitive cell, and ended within 0.03 Å of the higher symmetry of space group C2."]}, "run_times": {"this_property": ["r²SCAN+rVV10 single point with electric field gradients (14 atoms, 5×5×5 k-mesh): 19 s on 16 vCPUs (AMD EPYC).", "r²SCAN+rVV10 single point (14 atoms, 5×5×5 k-mesh): 28 s on 16 vCPUs (AMD EPYC).", "Together these used 13 vCPU-minutes."]}}